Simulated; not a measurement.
{"material": "amorphous SiO₂/largely crystalline HfO₂ with an oxide layer of 50% Lu and 50% Sc", "family": "dipole layers between amorphous silica and largely crystalline hafnia", "design": {"dopant": "Sc", "codopant": "Lu", "share": 50}, "added_cations_1e14_per_cm2": {"Lu": 3.63, "Sc": 3.63}, "method": "Learned potentials made this structure. NEP89 quenched the two films, and PET-MAD relaxed them, and then, with every mass set to 25 u, melted the middle of the stack at 5000 K, held it at 3200 K for 4.5 ps, cooled it to 1400 K in 9 ps and then to 100 K, and relaxed it. r²SCAN at 500 eV (PAW, Γ point, dipole correction) then relaxed it for up to 12 steps, towards 0.12 eV/Å. Atoms tagged 0 stayed where the potentials put them, and those tagged 2 moved as one body. The undoped stacks' and crystalline oxides' values were calculated beforehand in the DFT code, with the same PAW files. A threshold shift is the vacuum step of a blank, which is the same stack with a layer of HfO₂, less this stack's.", "check_against_measurements": "This method missed its check: for six elements, differences between mean shifts were 0.32 V off, where 0.25 was allowed and predicting no change gives 0.44. That supports a large change's direction, and not its size. The other quantities are unchecked. No measured shift was compared for Lu. Measured with Sc alone, in other stacks: −0.05 V for a whole film of its oxide, with fixed charge taken out (Adachi et al., ECS Transactions 11(4), 157, 2007).", "limits": "There is no silicon channel, gate metal or fixed charge, and the layer was put at the interface by hand. The potentials have no explicit long-range electrostatics. PET-MAD's energies favour large dipoles more than r²SCAN's do, so it probably exaggerates differences between layers. The slab's free faces can set its gap. The melt's height is fixed by an assumed volume for each oxide, which the added thickness mostly repeats.", "note": "This is one small glass. Its step scatters from glass to glass by 0.6 to 1.2 V, depending on the layer, so only the mean of many is a prediction. A state's shares are as the DFT code divides it among the atoms, and another division would give other shares.", "zero_of_the_shifts": "The blank only adds HfO₂ to HfO₂, which should shift nothing, yet its vacuum step lies 0.26 ± 0.05 V from that of the stack with no layer, for an unknown cause. So the zero of these shifts is unsure by about that much, and those from the blank were mostly more negative than the measured ones. This layer's mean shift is negative from the blank and positive from the stack with no layer, so the calculation doesn't show which way it moves a threshold.", "threshold_shift_of_all_cells_V": {"mean": -0.151, "standard_error": 0.079, "cells": 128, "mean_from_the_stack_with_no_layer": 0.113}, "r2SCAN": {"vacuum_step_hafnia_less_silica_eV": -1.748, "slab_gap_eV": 3.756, "highest_filled_state_shares": {"O": 0.82, "Si": 0.03, "Hf": 0.0, "Sc": 0.0, "Lu": 0.15}, "lowest_empty_state_shares": {"O": 0.39, "Si": 0.0, "Hf": 0.59, "Sc": 0.02, "Lu": 0.0}, "threshold_shift_V": 0.223, "largest_force_left_eV_per_angstrom": 0.047, "dopants": {"Lu": {"effective_coordination_number": 5.24, "oxygen_bond_angstrom": 2.187, "share_of_its_oxygens_on_Si": 0.74, "share_of_its_oxygens_on_Hf": 0.42}, "Sc": {"effective_coordination_number": 5.83, "oxygen_bond_angstrom": 2.132, "share_of_its_oxygens_on_Si": 0.25, "share_of_its_oxygens_on_Hf": 0.85}}, "Si_O_Si_bridges": 38, "oxygens_on_one_Si": 20, "O_O_bonds": 0}, "structure_from_the_learned_potentials": {"cell_angstrom": [10.5, 10.5, 29.0], "elements": "O Si Si O O O Si O O O O Si O Si Si O Si Si O O O Si Si O O O O O O O O O Si O O O Si Si O O O Si O O O O Si O Si O Si O O O O Si O O Si Si O O Si Si O O Si O Si O O O Hf O O Hf O O Hf O O O Hf Hf Hf O O Hf O O Hf O O Hf O O O Hf O O O O O O Hf Hf O O O O O O O O O O O Hf Hf O O O O O O Hf Hf O O Hf O O Hf Hf Hf O O O O Hf O Hf Hf Hf O O Sc O Lu Lu O Lu O O O Sc O Lu O O O Sc Sc O", "tags": "11011110011110101111101110110111100101000000001100000110011111001001000012212211222112212211122211111112211121121222122111212212221122222111122111111111111111111111", "positions_angstrom": [[9.854, 0.813, 10.617], [1.629, 7.924, 9.404], [0.545, 3.571, 8.884], [0.242, 2.16, 15.513], [0.004, 4.664, 9.919], [5.145, 4.129, 12.025], [4.565, 1.725, 14.971], [4.433, 6.752, 5.297], [5.133, 9.379, 5.793], [8.139, 9.312, 10.261], [4.847, 5.504, 9.544], [10.018, 6.096, 10.486], [9.261, 3.633, 13.918], [8.955, 9.348, 6.934], [6.751, 9.005, 11.043], [5.259, 4.156, 5.353], [0.425, 8.356, 14.352], [0.182, 2.97, 14.066], [9.391, 7.882, 14.383], [5.102, 2.122, 10.0], [6.566, 1.924, 12.077], [8.358, 6.497, 8.187], [2.119, 9.484, 12.002], [3.45, 9.298, 12.917], [1.206, 2.456, 9.873], [4.256, 7.725, 7.734], [8.568, 6.351, 9.781], [1.448, 4.062, 14.31], [6.817, 6.023, 8.111], [3.557, 1.301, 16.212], [10.212, 6.08, 12.035], [6.013, 7.611, 10.81], [5.9, 0.839, 9.387], [9.848, 2.943, 7.91], [9.446, 10.3, 8.148], [6.826, 9.369, 12.627], [4.066, 5.213, 5.731], [0.704, 1.553, 11.165], [5.896, 3.523, 7.763], [5.955, 1.586, 5.838], [10.474, 4.151, 5.62], [6.244, 3.152, 6.217], [1.408, 8.662, 7.971], [2.59, 8.597, 5.73], [10.284, 9.016, 6.008], [8.441, 7.936, 7.507], [5.983, 3.038, 11.126], [0.525, 2.299, 12.596], [6.064, 0.06, 6.451], [7.864, 3.404, 6.031], [1.165, 8.214, 6.438], [2.559, 4.74, 5.283], [1.379, 4.453, 7.787], [7.502, 1.137, 9.298], [1.886, 0.512, 11.521], [1.242, 4.994, 6.235], [0.971, 6.608, 6.266], [2.515, 6.574, 9.294], [8.62, 5.16, 16.629], [8.783, 0.165, 9.596], [5.655, 10.147, 10.494], [6.846, 4.045, 10.126], [9.262, 3.897, 6.695], [3.867, 6.323, 8.524], [2.321, 8.777, 10.558], [5.434, 0.229, 7.951], [4.122, 8.143, 6.136], [0.201, 7.418, 9.842], [6.134, 4.733, 8.825], [9.126, 5.378, 7.337], [7.634, 10.082, 6.294], [3.843, 5.244, 7.33], [1.683, 10.43, 19.63], [5.454, 7.745, 21.9], [5.453, 10.468, 21.706], [9.085, 10.481, 19.612], [8.954, 7.744, 21.898], [7.206, 5.258, 23.661], [6.92, 7.707, 18.219], [2.011, 6.295, 17.813], [8.956, 10.468, 21.707], [0.203, 2.818, 23.711], [8.954, 3.966, 23.288], [0.154, 2.488, 17.468], [7.205, 2.451, 18.346], [3.703, 5.259, 23.661], [8.952, 2.494, 21.898], [1.637, 5.366, 16.004], [3.703, 8.067, 23.713], [7.203, 2.817, 23.717], [8.996, 5.17, 19.654], [0.084, 9.272, 19.417], [8.507, 6.183, 17.921], [8.955, 9.215, 23.29], [0.204, 8.067, 23.713], [0.204, 0.009, 23.664], [5.374, 6.26, 17.836], [1.848, 5.064, 19.412], [3.681, 6.367, 19.955], [3.532, 8.475, 16.049], [7.268, 3.906, 19.693], [5.593, 1.208, 18.077], [7.096, 8.339, 16.454], [0.203, 5.259, 23.661], [1.954, 3.965, 23.288], [5.559, 6.209, 12.142], [5.523, 3.71, 17.8], [3.693, 0.904, 19.894], [7.204, 0.008, 23.664], [0.204, 1.261, 20.133], [7.223, 1.227, 20.071], [8.955, 5.218, 21.704], [0.018, 3.918, 19.08], [1.954, 10.468, 21.706], [5.454, 5.219, 21.705], [5.454, 2.494, 21.901], [7.48, 9.301, 19.324], [5.454, 3.965, 23.288], [7.203, 6.63, 22.188], [5.655, 0.585, 14.728], [7.392, 5.46, 15.64], [0.202, 6.24, 20.098], [1.954, 2.493, 21.899], [3.58, 3.832, 19.522], [3.704, 2.818, 23.714], [3.703, 1.378, 22.189], [5.342, 5.031, 19.541], [7.204, 8.067, 23.715], [1.953, 5.219, 21.705], [1.954, 9.215, 23.289], [5.129, 8.685, 18.776], [2.532, 9.23, 18.26], [0.203, 6.629, 22.187], [5.455, 9.215, 23.29], [0.202, 1.379, 22.188], [1.953, 7.745, 21.897], [3.704, 0.009, 23.665], [0.854, 9.536, 15.403], [8.971, 1.298, 18.049], [2.426, 10.066, 16.436], [1.617, 1.098, 17.904], [7.203, 1.379, 22.19], [3.703, 6.63, 22.187], [5.59, 10.413, 19.587], [5.367, 7.193, 14.002], [4.986, 3.303, 15.149], [3.456, 7.481, 14.136], [0.87, 8.884, 12.86], [9.171, 5.676, 13.709], [7.219, 8.139, 14.376], [10.069, 5.373, 15.962], [3.487, 4.082, 13.536], [3.576, 5.512, 15.392], [1.387, 7.058, 14.736], [7.107, 6.425, 20.049], [3.731, 2.332, 18.143], [8.58, 3.643, 17.24], [5.204, 0.397, 12.673], [1.891, 3.75, 17.368], [3.732, 1.852, 13.55], [7.372, 6.293, 12.938], [3.636, 7.563, 17.987], [5.452, 4.978, 16.134], [3.558, 6.074, 12.66]]}, "structure_after_r2SCAN": {"cell_angstrom": [10.5, 10.5, 29.0], "elements": "O Si Si O O O Si O O O O Si O Si Si O Si Si O O O Si Si O O O O O O O O O Si O O O Si Si O O O Si O O O O Si O Si O Si O O O O Si O O Si Si O O Si Si O O Si O Si O O O Hf O O Hf O O Hf O O O Hf Hf Hf O O Hf O O Hf O O Hf O O O Hf O O O O O O Hf Hf O O O O O O O O O O O Hf Hf O O O O O O Hf Hf O O Hf O O Hf Hf Hf O O O O Hf O Hf Hf Hf O O Sc O Lu Lu O Lu O O O Sc O Lu O O O Sc Sc O", "tags": "11011110011110101111101110110111100101000000001100000110011111001001000012212211222112212211122211111112211121121222122111212212221122222111122111111111111111111111", "positions_angstrom": [[9.805, 0.796, 10.596], [1.65, 7.93, 9.386], [0.545, 3.571, 8.884], [-0.092, 2.338, 15.418], [0.04, 4.691, 9.911], [4.996, 4.186, 11.914], [4.32, 1.992, 14.815], [4.433, 6.752, 5.297], [5.133, 9.379, 5.793], [8.03, 9.341, 10.257], [4.846, 5.51, 9.552], [10.046, 6.125, 10.467], [9.018, 3.682, 13.662], [8.955, 9.348, 6.934], [6.609, 9.049, 10.996], [5.259, 4.156, 5.353], [0.242, 8.481, 14.121], [-0.064, 3.049, 13.931], [9.216, 7.987, 14.136], [5.07, 2.192, 9.947], [6.498, 2.009, 12.071], [8.358, 6.497, 8.187], [2.103, 9.532, 11.884], [3.396, 9.378, 12.855], [1.181, 2.454, 9.863], [4.256, 7.725, 7.734], [8.593, 6.366, 9.774], [1.174, 4.17, 14.158], [6.817, 6.023, 8.111], [3.196, 1.602, 15.965], [10.232, 6.093, 12.02], [5.835, 7.694, 10.678], [5.872, 0.898, 9.361], [9.848, 2.943, 7.91], [9.446, 10.3, 8.148], [6.619, 9.364, 12.596], [4.066, 5.213, 5.731], [0.64, 1.552, 11.129], [5.896, 3.523, 7.763], [5.955, 1.586, 5.838], [10.474, 4.151, 5.62], [6.244, 3.152, 6.217], [1.408, 8.662, 7.971], [2.59, 8.597, 5.73], [10.284, 9.016, 6.008], [8.441, 7.936, 7.507], [5.916, 3.095, 11.097], [0.406, 2.275, 12.558], [6.064, 0.06, 6.451], [7.864, 3.404, 6.031], [1.165, 8.214, 6.438], [2.559, 4.74, 5.283], [1.379, 4.453, 7.787], [7.478, 1.172, 9.278], [1.862, 0.559, 11.446], [1.242, 4.994, 6.235], [0.971, 6.608, 6.266], [2.502, 6.557, 9.276], [8.341, 5.506, 16.45], [8.731, 0.162, 9.574], [5.572, 10.248, 10.486], [6.844, 4.079, 10.139], [9.262, 3.897, 6.695], [3.867, 6.323, 8.524], [2.405, 8.826, 10.466], [5.434, 0.229, 7.951], [4.122, 8.143, 6.136], [0.225, 7.471, 9.881], [6.134, 4.733, 8.825], [9.126, 5.378, 7.337], [7.634, 10.082, 6.294], [3.843, 5.244, 7.33], [1.256, 10.678, 19.353], [5.013, 8.072, 21.615], [5.012, 10.795, 21.422], [8.639, 10.786, 19.332], [8.512, 8.072, 21.614], [6.764, 5.586, 23.376], [6.523, 8.028, 18.012], [1.649, 6.534, 17.562], [8.515, 10.795, 21.422], [-0.238, 3.145, 23.426], [8.513, 4.293, 23.003], [-0.225, 2.699, 17.361], [6.764, 2.784, 18.087], [3.262, 5.586, 23.377], [8.511, 2.821, 21.614], [1.336, 5.524, 15.808], [3.262, 8.394, 23.429], [6.762, 3.144, 23.432], [8.6, 5.435, 19.381], [-0.371, 9.57, 19.153], [8.205, 6.554, 17.7], [8.514, 9.542, 23.005], [-0.237, 8.394, 23.428], [-0.236, 0.336, 23.379], [5.015, 6.585, 17.539], [1.456, 5.356, 19.182], [3.273, 6.698, 19.686], [3.25, 8.748, 15.835], [6.832, 4.21, 19.473], [5.157, 1.535, 17.822], [6.884, 8.672, 16.281], [-0.238, 5.586, 23.377], [1.513, 4.292, 23.003], [5.387, 6.238, 11.963], [5.127, 4.055, 17.545], [3.256, 1.215, 19.64], [6.762, 0.335, 23.379], [-0.215, 1.577, 19.812], [6.786, 1.556, 19.797], [8.514, 5.546, 21.419], [-0.349, 4.194, 18.903], [1.514, 10.795, 21.422], [5.013, 5.546, 21.42], [5.013, 2.821, 21.616], [7.032, 9.611, 19.146], [5.013, 4.292, 23.004], [6.762, 6.957, 21.903], [5.439, 0.868, 14.708], [7.195, 5.82, 15.38], [-0.222, 6.54, 19.829], [1.513, 2.82, 21.614], [3.205, 4.147, 19.317], [3.263, 3.145, 23.429], [3.262, 1.706, 21.905], [4.951, 5.341, 19.253], [6.763, 8.394, 23.43], [1.512, 5.546, 21.42], [1.513, 9.542, 23.004], [4.723, 9.013, 18.492], [2.11, 9.472, 18.004], [-0.238, 6.956, 21.902], [5.014, 9.542, 23.005], [-0.239, 1.706, 21.904], [1.512, 8.072, 21.612], [3.263, 0.336, 23.38], [0.593, 9.734, 15.118], [8.519, 1.601, 17.777], [2.113, 10.326, 16.181], [1.266, 1.335, 17.654], [6.762, 1.706, 21.905], [3.262, 6.957, 21.902], [5.154, 10.736, 19.313], [5.194, 6.991, 14.076], [4.723, 3.58, 14.93], [3.284, 7.572, 14.023], [0.802, 8.922, 12.643], [8.954, 5.728, 13.527], [7.052, 8.111, 14.294], [9.787, 5.568, 15.756], [3.203, 4.222, 13.306], [3.235, 5.676, 15.186], [1.2, 7.22, 14.581], [6.684, 6.733, 19.772], [3.3, 2.66, 17.909], [8.207, 4.031, 17.131], [5.107, 0.51, 12.659], [1.542, 3.966, 17.233], [3.572, 2.029, 13.344], [7.199, 6.376, 12.688], [3.25, 7.835, 17.75], [5.163, 5.368, 15.772], [3.395, 6.228, 12.467]]}, "run_times": ["melt and quench of 2 cells with the learned potential PET-MAD, 64 runs (164 atoms): 2,068 to 5,318 s each on 4 vCPUs (AMD EPYC, Intel Xeon).", "r²SCAN relaxation, 128 runs (164 atoms): 130 to 958 s each on 16 vCPUs (AMD EPYC, Intel Xeon).", "HSE06 single point, 4 runs (164 atoms): 495 to 709 s each on 16 vCPUs (AMD EPYC)."]}